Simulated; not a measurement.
{"formula": "Ni2Rh2Ir", "space_group": "R-3m", "property": "magnetocrystalline anisotropy and orbital moments", "method": {"name": "r²SCAN with spin–orbit coupling, in the projected form, by second variation, summed by tetrahedra", "program": "dft", "known_error": "On 20 ferromagnetic metals in our tests, given their measured structures and orders, it had the measured easy direction for 16 and the anisotropy constant within a factor of two for 10, but another order can reverse its sign. r²SCAN has no unique form for spins that can tilt. On 60 random magnets with small cells, in the DFT code but with smearing, older PAW data and coarser k-meshes, the spin–orbit part in its multicollinear form, which we trust less, differed from the projected form's by a median of 21%, and had the other sign for 6. In the projected form, second variation came within 10% of self-consistent runs for 56 of the 58 of those that had both."}, "notes": ["With so heavy an element, second variation can be a third off a self-consistent result.", "The anisotropy is for 0 K, and includes the dipolar energy. We haven't tested the orbital moments against measurements.", "The remaining notes are on the crystal's structure and ground state.", "r²SCAN can give a metal moments that are too large, or that the real one lacks, and can choose the wrong order."], "caution": "The crystal's structure or ground state is in some doubt; see the notes after the results.", "values": {"anisotropy_constant_MJ_per_m3": 0.24, "anisotropy_energy_meV_per_magnetic_atom": 0.048, "easy_axis": "c", "direction_is_clear_of_the_k_point_error": true, "orbital_moments_μB": {"spins along c": {"Ni": 0.07, "Rh": 0.015}, "spins along a": {"Ni": 0.065, "Rh": 0.021}}}, "structure": {"cell": {"a": 2.652, "c": 31.576}, "sites": [["Ni", "6c", 0, 0, 0.197], ["Rh", "6c", 0, 0, 0.4038], ["Ir", "3a", 0, 0, 0]], "relaxed_in": "r²SCAN", "starting_structure": "a calculated one from the Alexandria database"}, "ground_state": {"method": "r²SCAN", "program": "dft", "energy_above_hull_meV_per_atom": 71, "magnetic_order": "antiferromagnetic", "kind_of_order_is_decided_in_this_method": false}, "notes_on_the_results": {"notes": ["In the calculated order, spins are parallel out to 8.33 Å, and opposed in 1/3 of the Ni–Ni pairs at 8.74 Å and in all at 9.14 Å. The real crystal's pattern can be another.", "Spin–orbit coupling is added to the collinear state by second variation. In r²SCAN the spin moments within atomic spheres are Ni ±0.93, Rh ±0.36 μB. The magnetic atoms are taken to be those of Ni.", "The easy axis is c. Spins at right angles to it, along a, cost 0.048 meV per magnetic atom more, so K = 0.240 MJ/m³, to within about 0.076 from the k-points and how they are summed.", "In meV per magnetic atom, the energy along a less that along c is made of +0.100 from spin–orbit coupling in second variation with smearing, −0.030 from removing the smearing and −0.022 from the dipolar fields between the atoms (without a sample's shape). Half the change in each element's spin–orbit energy is Ni +0.013, Rh +0.082, Ir −0.043. That splits what two elements cause together equally between them, and would add up to the first part if second order were exact. Here the shares add up to +0.052, which is far from it, so they are at best a rough guide to which element causes the anisotropy.", "Orbital moments are means over a site's atoms, projected on orthogonalised (Löwdin) atomic orbitals, in second variation, and positive where parallel to the atom's spin.", "The dipolar part is summed over the spin density of the run without spin–orbit coupling. It leaves out each atom's field on itself, taking an atom to be all the points that lie nearest to it.", "In its projected form, r²SCAN sees the spin density only along the direction that is being tested, so a tilt of the spins away from that direction has no exchange field.", "The finest k-mesh has 10,800 points. The directions' energies are summed on it by tetrahedra, which have no smearing but converge more slowly with the k-mesh. The density, the spin and orbital moments and the elements' shares have a Gaussian smearing of 0.1 eV. The PAW data and the cutoff, of 627 eV, are the defaults of the DFT code.", "The remaining notes are on the crystal's structure and ground state.", "The magnetic order is undecided, since the lowest states are too close to rank with confidence."]}, "run_times": {"this_property": ["r²SCAN single point (10 atoms, 400 k-points, spin-polarised): 28 s on 4 vCPUs (AMD EPYC).", "NumPy and SciPy, dipolar sum over the spin density: 4 s on 4 vCPUs (AMD EPYC).", "r²SCAN single point with force-theorem magnetic anisotropy, continued from the converged state, 2 runs (10 atoms, 400 k-points, spin-polarised): 3.7 min (3,200-point k-mesh for the non-self-consistent bands) and 9.2 min (10,800-point k-mesh for the non-self-consistent bands) on 4 vCPUs (AMD EPYC).", "Together these used 54 vCPU-minutes."]}}